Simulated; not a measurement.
{"subject": "A step of wet etching: the Si–O bond of Si(CH₃)(OH)₂–OSiH₃, attacked in water by F⁻, with no further water molecules", "context": "The cluster is a free molecule that stands for one site of a low-k organosilicate, with no lattice to hold it. The etchant is met in ammonium fluoride and buffered HF. Clusters and etchants are crossed systematically, so this needn't be a workable etch, and one step's rate isn't a film's etch rate.", "cluster_smiles": "C[Si:1](O)(O)[O:2][SiH3]", "etchant_smiles": "[F-:3]", "numbered_atoms": "1 is the centre, 2 leaves it, and 3 or an atom like it attacks. Protons on N, O, S and halogens are free to move, so the names are of the starting forms.", "total_charge": -1, "method": {"search": "A learned potential (OrbMol-v2), with a correction for the solvent that we fitted to DFT, searched at random for the complexes, intermediates and saddles, with protons passing directly or by way of the other molecules. It kept only paths on which the named etchant breaks the named bond, though a water may bind the centre too, and which leave the cluster's other bonds whole. So an attack by another of the molecules, on another bond or on a capping group may be faster. Most of that search ran on a quicker network that we taught to copy the potential, which then refined the lowest. All structures are closed shells, so no path by way of radicals, or of the solid's own electrons and holes, was searched.", "structures_and_vibrations": "B3LYP-D4 in PySCF, in a C-PCM continuum of water with SMD's radii (but at least 2 Å for metals), then converged the lowest candidates, followed each saddle downhill to both its ends by relaxations in short steps, and gave the vibrations, by differences of its forces. Its basis is def2-SVP on H to F, and def2-TZVP on heavier atoms without the main groups' f functions, with diffuse functions on N, chalcogens and halogens. Every structure, vibration and energy here is from DFT or beyond. ", "energies": "Final energies are single points by PySCF, in the def2-TZVPD basis with density fitting, in SMD's continuum of water at 25 °C, with SMD18's radii for Br and I and at least 2 Å for each metal. Elements past Kr have def2's scalar-relativistic core potentials, and there is no other relativity, no spin–orbit coupling and no counterpoise correction. The second continuum is C-PCM, with 1.2 times the van der Waals radii (1.32 Å for H, and at least 2.4 Å for metals) and no surface tensions. The values in a vacuum are on the same structures. There most ions with two or more negative charges don't bind their last electrons, which only the basis holds in. CCSD(T) is a composite estimate of its basis limit in a vacuum, with ωB97M-V's solvation energy added: Hartree–Fock in quadruple zeta, MP2's correlation extrapolated from triple and quadruple zeta (both by PySCF), and Psi4's DLPNO-CCSD(T) less its local MP2 in triple zeta, with its normal cut-offs, but for a tight one on pairs and looser ones on triples. The bases are jun-cc-pV(n+d)Z for H, B to F and Al to Cl, cc-pwCVnZ for the d block, and aug-cc-pwCVnZ less its highest diffuse shell for the heavier p block, with core potentials from Cu on. The d block's outer cores and the heavier p block's d shells are correlated, and other cores are frozen. On 14 small reactions of ours, the local approximation was 0.014 eV (0.6% of their mean size) from canonical CCSD(T) on average, and at most 0.04 eV (3%), and bound every complex a little too weakly.", "charges_and_bond_orders": "Charges, Wiberg's bond orders (both in intrinsic atomic orbitals) and frontier levels are ωB97M-V's in SMD. Atoms are numbered by their lines in that point's own structure, and angles are in degrees.", "free_energies": "A free energy adds to each method's energy the zero-point and thermal terms of a rigid rotor and harmonic oscillator, with Grimme's free-rotor entropy for soft modes, at 1 mol/L. Each state is the lowest arrangement that was found for it, with no symmetry number or entropy of conformers, so values are for one bond. Changes of conformer and of hydrogen bonds, the moves of protons away from an intermediate's centre or within the reactants' and products' complexes, and a metal's uptake of water are all taken to be fast.", "barriers_and_rates": "The barrier is the largest rise in free energy along the path, from the separate reactants, their complex, or any intermediate that is reached before that rise's top. B3LYP-D4, with estimated thermal terms, judges which minima off the path are so reached. But where such a minimum seemed deep enough to raise the barrier, and its way in lay within about 30 kJ/mol of that top, ωB97M-V at 25 °C settles it for all methods. Every method's barrier is along the path that is lowest by ωB97M-V, which needn't be its own lowest. Rates are Eyring's, with no tunnelling or recrossing. The continuum is that of pure water at 25 °C at every temperature, which is a rough stand-in for a hot or concentrated bath, and its own entropy is counted in the energy. Bringing molecules together costs a gas's entropy here, so a barrier from the separate reactants probably grows too fast with temperature, by roughly 15 kJ/mol in 100 K, and these rates give no reliable activation energy."}, "known_errors": "These calculations missed their check against measurements, in every method. On 31 measured rates of molecules in water, ωB97M-V's barriers are 13 kJ/mol (17%) off on average, which is over a hundredfold in rate. It orders 49 of 53 clearly different pairs of molecules' rates rightly, but its differences are about as far off as the measured ones are large. Against 19 etch rates of Si, Ge and their compounds, each taken as one site's barrier, it's 27 kJ/mol (30%) off, and orders only 16 of 21 clear pairs rightly, so it doesn't predict selectivities. Its 22 activation energies are 30 kJ/mol (51%) too low on average. No molecule tested an oxidation, fluoride's attack on Si, or any bond of Si or Ge but Si–O, and nothing tested HfO₂, ZrO₂, a low-k film or any III–V compound but AlN. For Si–O bonds, ωB97M-V's barriers are 13 kJ/mol (19%) too high on average for four methylsiloxanes with H₃O⁺ and OH⁻, but 30 (30%) too low against six etch rates of silica. The continuum alone hydrates a small ion too weakly, so with few waters the separate reactants lie too high, by tens of kJ/mol where there are none, and the levels above them are too low. The barrier can still be much higher, with so little water to carry a proton or hydrate the group that leaves. In our own tests, three new searches in place of the one, with an earlier and less thorough way of following them up, moved 102 barriers by 4 kJ/mol (6%) on average, 13 of them by over 10, and by at most 26. Converging and vibrating the structures again in a triple-zeta basis on every atom moved 21 smaller cases' barriers by 1.2 kJ/mol (1.4%) on average, and by at most 4. The forces leave out the grid's response. Adding it, on a finer grid, moved 34 structures' free energies by 0.3 kJ/mol on average (0.4% of a typical barrier), and by at most 3.", "separate_reactants": {"about": "The zero of every level is the cluster alone at 1 mol/L, and the etchant together with its waters at 1 mol/L, each in the continuum.", "cluster": {"centre": "Si2", "centre's_charge": 1.86, "centre's_neighbours": [{"atoms": "Si2–O5", "group": "O(Si), which leaves", "length_ang": 1.635, "bond_order": 0.72, "charge": -1.02, "hydrogen_bonds_accepted": 0}, {"atoms": "Si2–C1", "group": "CH₃", "length_ang": 1.839, "bond_order": 0.8, "charge": -0.94, "angle_from_the_leaving_atom": 112}, {"atoms": "Si2–O3", "group": "OH", "length_ang": 1.648, "bond_order": 0.75, "charge": -0.91, "hydrogen_bonds_accepted": 0, "angle_from_the_leaving_atom": 110}, {"atoms": "Si2–O4", "group": "OH", "length_ang": 1.653, "bond_order": 0.74, "charge": -0.92, "hydrogen_bonds_accepted": 0, "angle_from_the_leaving_atom": 104}], "highest_filled_eV": -10.98, "lowest_empty_eV": 0.73}, "etchant_with_its_waters": {"molecules": "F⁻", "highest_filled_eV": -10.196}}, "mechanism": "associative: the centre takes a new group, and the bond breaks afterwards", "lowest_path_found": [{"point": "the reactants' complex", "molecules": "Si₂CH₈O₃ + F⁻", "free_energy_at_25_C_kJ_per_mol": {"ωB97M-V": -38.4, "PBE0-D3(BJ)": -42.2, "r²SCAN-D4": -49.8, "LC-ωPBE-D3(BJ)": -34.7, "CCSD(T)": -39.7, "ωB97M-V in C-PCM": -37.9}, "energy_without_thermal_terms_by_ωB97M-V_kJ_per_mol": -64.7, "centre": "Si2", "centre's_charge": 1.84, "centre's_neighbours": [{"atoms": "Si2–O5", "group": "O(Si), which leaves", "length_ang": 1.65, "bond_order": 0.69, "charge": -1.02, "hydrogen_bonds_accepted": 0}, {"atoms": "Si2–C1", "group": "CH₃", "length_ang": 1.844, "bond_order": 0.8, "charge": -0.94, "angle_from_the_leaving_atom": 107}, {"atoms": "Si2–O3", "group": "OH", "length_ang": 1.65, "bond_order": 0.76, "charge": -0.97, "hydrogen_bonds_accepted": 0, "angle_from_the_leaving_atom": 110}, {"atoms": "Si2–O4", "group": "OH", "length_ang": 1.65, "bond_order": 0.76, "charge": -0.97, "hydrogen_bonds_accepted": 0, "angle_from_the_leaving_atom": 110}], "imaginary_modes_counted_as_real_per_cm": ["7i"]}, {"point": "saddle 1", "what": "Between the two ends of its descents, Si2–F7 forms.", "unstable_mode_per_cm": "165i", "that_mode_mostly_changes": ["Si2–F7"], "free_energy_at_25_C_kJ_per_mol": {"ωB97M-V": -10.3, "PBE0-D3(BJ)": -5.5, "r²SCAN-D4": -16.1, "LC-ωPBE-D3(BJ)": -1.1, "CCSD(T)": -9.8, "ωB97M-V in C-PCM": -8.1}, "energy_without_thermal_terms_by_ωB97M-V_kJ_per_mol": -42.1, "centre": "Si2", "centre's_charge": 1.82, "centre's_neighbours": [{"atoms": "Si2–O5", "group": "O(Si), which leaves", "length_ang": 1.681, "bond_order": 0.64, "charge": -1.03, "hydrogen_bonds_accepted": 0}, {"atoms": "Si2–C1", "group": "CH₃", "length_ang": 1.859, "bond_order": 0.78, "charge": -0.93, "angle_from_the_leaving_atom": 103}, {"atoms": "Si2–O3", "group": "OH", "length_ang": 1.668, "bond_order": 0.72, "charge": -0.93, "hydrogen_bonds_accepted": 0, "angle_from_the_leaving_atom": 99}, {"atoms": "Si2–O4", "group": "OH", "length_ang": 1.667, "bond_order": 0.72, "charge": -0.94, "hydrogen_bonds_accepted": 0, "angle_from_the_leaving_atom": 99}, {"atoms": "Si2–F7", "group": "F", "length_ang": 2.314, "bond_order": 0.18, "charge": -0.81, "hydrogen_bonds_accepted": 0, "angle_from_the_leaving_atom": 173}]}, {"point": "intermediate 1", "what": "an adduct", "molecules": "Si₂CH₈O₃F⁻", "free_energy_at_25_C_kJ_per_mol": {"ωB97M-V": -32.9, "PBE0-D3(BJ)": -27.1, "r²SCAN-D4": -39.2, "LC-ωPBE-D3(BJ)": -22.1, "CCSD(T)": -35.9, "ωB97M-V in C-PCM": -28.7}, "energy_without_thermal_terms_by_ωB97M-V_kJ_per_mol": -67.6, "centre": "Si2", "centre's_charge": 1.81, "centre's_neighbours": [{"atoms": "Si2–O5", "group": "O(Si), which leaves", "length_ang": 1.759, "bond_order": 0.54, "charge": -1.06, "hydrogen_bonds_accepted": 0}, {"atoms": "Si2–C1", "group": "CH₃", "length_ang": 1.879, "bond_order": 0.74, "charge": -0.93, "angle_from_the_leaving_atom": 95}, {"atoms": "Si2–O3", "group": "OH", "length_ang": 1.7, "bond_order": 0.68, "charge": -0.92, "hydrogen_bonds_accepted": 0, "angle_from_the_leaving_atom": 90}, {"atoms": "Si2–O4", "group": "OH", "length_ang": 1.698, "bond_order": 0.69, "charge": -0.93, "hydrogen_bonds_accepted": 0, "angle_from_the_leaving_atom": 90}, {"atoms": "Si2–F7", "group": "F", "length_ang": 1.818, "bond_order": 0.41, "charge": -0.7, "hydrogen_bonds_accepted": 0, "angle_from_the_leaving_atom": 175}]}, {"point": "saddle 2", "what": "Between the two ends of its descents, Si2–O5 breaks.", "unstable_mode_per_cm": "140i", "that_mode_mostly_changes": ["Si2–O5"], "free_energy_at_25_C_kJ_per_mol": {"ωB97M-V": -4.7, "PBE0-D3(BJ)": -3.0, "r²SCAN-D4": -14.3, "LC-ωPBE-D3(BJ)": 7.8, "CCSD(T)": -8.5, "ωB97M-V in C-PCM": -1.3}, "energy_without_thermal_terms_by_ωB97M-V_kJ_per_mol": -35.5, "centre": "Si2", "centre's_charge": 1.87, "centre's_neighbours": [{"atoms": "Si2–O5", "group": "O(Si), which leaves", "length_ang": 2.443, "bond_order": 0.16, "charge": -1.12, "hydrogen_bonds_accepted": 0}, {"atoms": "Si2–C1", "group": "CH₃", "length_ang": 1.854, "bond_order": 0.78, "charge": -0.95, "angle_from_the_leaving_atom": 88}, {"atoms": "Si2–O3", "group": "OH", "length_ang": 1.656, "bond_order": 0.73, "charge": -0.94, "hydrogen_bonds_accepted": 0, "angle_from_the_leaving_atom": 76}, {"atoms": "Si2–O4", "group": "OH", "length_ang": 1.656, "bond_order": 0.73, "charge": -0.94, "hydrogen_bonds_accepted": 0, "angle_from_the_leaving_atom": 76}, {"atoms": "Si2–F7", "group": "F", "length_ang": 1.651, "bond_order": 0.57, "charge": -0.62, "hydrogen_bonds_accepted": 0, "angle_from_the_leaving_atom": 169}]}, {"point": "the products' complex", "molecules": "SiCH₄O₂F⁻ + SiH₄O", "free_energy_at_25_C_kJ_per_mol": {"ωB97M-V": -29.6, "PBE0-D3(BJ)": -33.9, "r²SCAN-D4": -43.2, "LC-ωPBE-D3(BJ)": -22.0, "CCSD(T)": -34.5, "ωB97M-V in C-PCM": -20.4}, "energy_without_thermal_terms_by_ωB97M-V_kJ_per_mol": -53.0, "centre": "Si2", "centre's_charge": 1.84, "centre's_neighbours": [{"atoms": "Si2–O5", "group": "OH(Si), which leaves", "length_ang": 3.617, "bond_order": 0, "charge": -0.98, "hydrogen_bonds_accepted": 0}, {"atoms": "Si2–C1", "group": "CH₃", "length_ang": 1.853, "bond_order": 0.76, "charge": -0.96}, {"atoms": "Si2–O3", "group": "OH", "length_ang": 1.667, "bond_order": 0.71, "charge": -0.93, "hydrogen_bonds_accepted": 0}, {"atoms": "Si2–O4", "group": "O", "length_ang": 1.581, "bond_order": 1.02, "charge": -1.13, "hydrogen_bonds_accepted": 1}, {"atoms": "Si2–F7", "group": "F", "length_ang": 1.653, "bond_order": 0.56, "charge": -0.62, "hydrogen_bonds_accepted": 0}]}], "barrier": {"at_25_C_kJ_per_mol": {"ωB97M-V": 33.8, "PBE0-D3(BJ)": 39.3, "r²SCAN-D4": 35.5, "LC-ωPBE-D3(BJ)": 42.5, "CCSD(T)": 31.3, "ωB97M-V in C-PCM": 36.6}, "range_over_the_methods_kJ_per_mol": 11.2, "that_range_as_percent_of_ωB97M-V's_barrier": 33, "by_ωB97M-V_it_runs": "from the reactants' complex to saddle 2", "its_parts_by_ωB97M-V_kJ_per_mol": {"energy_in_a_vacuum": -9.9, "the_continuum": 39.2, "zero_point_energy": -0.1, "thermal_enthalpy": -1.8, "minus_T_times_entropy": 6.5}, "the_same_rise_by_the_structures'_B3LYP-D4_kJ_per_mol": 52.8}, "rates": [{"celsius": 25, "barrier_by_ωB97M-V_kJ_per_mol": 33.8, "log10_of_the_rate_per_second_with_1_mol_per_L_of_etchant": {"ωB97M-V": 6.9, "PBE0-D3(BJ)": 5.9, "r²SCAN-D4": 6.6, "LC-ωPBE-D3(BJ)": 5.4, "CCSD(T)": 7.3, "ωB97M-V in C-PCM": 6.4}, "log10_of_the_dilute_rate_constant_from_the_separate_reactants_by_ωB97M-V_L_per_mol_s": "so high that the reactants' meeting would limit it"}, {"celsius": 80, "barrier_by_ωB97M-V_kJ_per_mol": 34.6, "log10_of_the_rate_per_second_with_1_mol_per_L_of_etchant": {"ωB97M-V": 7.7, "PBE0-D3(BJ)": 6.9, "r²SCAN-D4": 7.5, "LC-ωPBE-D3(BJ)": 6.5, "CCSD(T)": 8.1, "ωB97M-V in C-PCM": 7.3}}], "net_reaction": {"about": "That bond's reaction with the neutral reagent, between separate molecules in the continuum with no explicit water, each at 1 mol/L but for water, which is pure. Against eight measured equilibria, ωB97M-V's net reactions are 28 kJ/mol (109%) too favourable for the four in which HF replaces a borate's OH, and 6 (47%) off on average for the rest. Against the NBS tables (Wagman et al., J. Phys. Chem. Ref. Data 11, Suppl. 2, 1982), ωB97M-V in SMD hydrates a lone HF 14 kJ/mol (43%) too weakly, and a water 4 kJ/mol (16%) too strongly, which by itself makes the side with HF too high.", "smiles": "C[Si](O)(O)O[SiH3] + F >> C[Si](O)(O)F + O[SiH3]", "free_energy_at_25_C_kJ_per_mol": {"ωB97M-V": -34.7, "PBE0-D3(BJ)": -32.7, "r²SCAN-D4": -36.9, "LC-ωPBE-D3(BJ)": -32.0, "CCSD(T)": -32.4, "ωB97M-V in C-PCM": -31.3}, "energy_without_thermal_terms_by_ωB97M-V_kJ_per_mol": -27.6}, "starts_in_the_search": 13128, "series": ["Si–OSiH₃, with OH or CH₃ on the centre, in which what changes is the number of CH₃ groups on the centre", "Si(OH)₂R–OSiH₃, in which what changes is the group R on the centre", "Si(CH₃)(OH)₂–OSiH₃ with each etchant"], "structures_ang": {"the separate cluster": ["C -0.397 -0.706 -1.971", "Si 0.187 -0.639 -0.228", "O 1.637 -1.423 -0.179", "O -0.876 -1.294 0.856", "O 0.368 0.902 0.288", "Si 0.000 2.008 1.450", "H -0.552 -1.749 -2.290", "H -1.351 -0.166 -2.078", "H 0.341 -0.245 -2.646", "H 2.095 -1.509 0.671", "H -1.137 -2.221 0.750", "H 0.542 1.575 2.761", "H 0.614 3.298 1.059", "H -1.471 2.168 1.558"], "the reactants' complex": ["C -1.553 0.409 1.648", "Si -0.096 0.210 0.536", "O 0.680 1.637 0.246", "O 1.050 -0.798 1.161", "O -0.660 -0.411 -0.885", "Si -0.209 -0.971 -2.362", "F 3.011 0.811 0.882", "H -2.294 1.091 1.199", "H -1.247 0.823 2.622", "H -2.045 -0.561 1.822", "H 1.663 1.519 0.437", "H 1.945 -0.332 1.135", "H 0.633 -2.185 -2.222", "H 0.558 0.065 -3.098", "H -1.436 -1.307 -3.121"], "saddle 1": ["C -1.559 -1.346 -0.008", "Si 0.065 -0.458 -0.185", "O 1.162 -0.607 1.062", "O 0.715 -0.369 -1.717", "O -0.352 1.157 0.023", "Si 0.376 2.559 0.443", "F 0.920 -2.585 -0.502", "H -1.777 -1.950 -0.903", "H -1.534 -2.030 0.854", "H -2.385 -0.633 0.140", "H 1.533 -1.506 0.991", "H 1.054 -1.261 -1.917", "H -0.511 3.683 0.055", "H 0.610 2.624 1.909", "H 1.684 2.722 -0.245"], "intermediate 1": ["C -1.588 -1.367 0.020", "Si 0.123 -0.630 -0.229", "O 1.197 -0.477 1.081", "O 0.670 -0.284 -1.798", "O -0.384 1.041 -0.021", "Si 0.383 2.398 0.431", "F 0.783 -2.309 -0.455", "H -1.852 -2.028 -0.822", "H -1.595 -1.995 0.927", "H -2.374 -0.606 0.126", "H 1.707 -1.288 1.219", "H 1.064 -1.066 -2.211", "H -0.393 3.576 -0.046", "H 0.502 2.523 1.911", "H 1.758 2.511 -0.134"], "saddle 2": ["C 1.026 0.775 1.037", "Si 1.196 0.507 -0.790", "O 1.573 -1.023 -1.298", "O 0.227 1.409 -1.785", "O -0.950 -0.659 -0.735", "Si -1.917 -0.962 0.506", "F 2.635 1.232 -1.150", "H 1.900 1.317 1.433", "H 0.125 1.363 1.266", "H 0.949 -0.185 1.569", "H 0.742 -1.535 -1.226", "H -0.658 0.995 -1.725", "H -2.410 0.272 1.205", "H -3.157 -1.711 0.112", "H -1.280 -1.793 1.581"], "the products' complex": ["C 0.892 1.312 -0.379", "Si -0.821 1.460 0.310", "O -1.670 2.417 -0.758", "O -1.563 0.120 0.702", "O -0.332 -2.036 1.100", "Si 0.712 -2.556 -0.049", "F -0.660 2.417 1.648", "H 1.316 2.301 -0.616", "H 1.560 0.818 0.344", "H 0.888 0.712 -1.303", "H -2.637 2.383 -0.700", "H -0.830 -1.130 0.941", "H 0.231 -2.225 -1.418", "H 2.069 -1.961 0.108", "H 0.846 -4.031 0.070"]}, "run_times": ["search by a learned potential (OrbMol-v2) plus a model of solvation, 2 runs (14 to 15 atoms): 100 to 1,099 s each on 16 vCPUs (AMD EPYC, Intel Xeon).", "convergence of saddles, with the descents to their ends, by B3LYP-D4 in C-PCM water, in PySCF, 2 runs (15 atoms): 344 to 366 s each on 4 vCPUs (AMD EPYC, Intel Xeon).", "relaxation of the lowest candidates by B3LYP-D4 in C-PCM water, in PySCF, 8 runs (1 to 15 atoms): 10 to 257 s each on 4 vCPUs (AMD EPYC, Intel Xeon).", "vibrations by B3LYP-D4 in C-PCM water, in PySCF, 5 runs (15 atoms): 128 to 188 s each on 16 vCPUs (AMD EPYC, Intel Xeon).", "vibrations by B3LYP-D4 in C-PCM water, in PySCF, 4 runs (2 to 14 atoms): 7 to 393 s each on 4 vCPUs (AMD EPYC, Intel Xeon).", "search by a learned potential (OrbMol-v2) plus a model of solvation, 3 runs (2 to 10 atoms): 11 to 195 s each on 4 vCPUs (AMD EPYC).", "def2-TZVPD single points in PySCF, in four functionals in SMD water, and in ωB97M-V also in C-PCM and a vacuum, 10 runs (1 to 15 atoms): 8 to 293 s each on 4 vCPUs (AMD EPYC, Intel Xeon)."]}